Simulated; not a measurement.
{"formula": "RuZn2Al", "space_group": "Immm", "property": "orbital make-up of the electronic states", "method": {"name": "r²SCAN, with Löwdin's projections of the states", "program": "our DFT code", "known_error": "In our tests on 61 crystals, our DFT code and VASP agreed within 0.05 eV on a centre and 1 point on a share nine times in ten, but another choice of orbitals often changes a share by 10 to 60% of itself, and typically moves a centre by 0.1 eV, or by 0.3 for an early metal's d and 0.7 for a metal's p."}, "notes": ["Our DFT code projects the states on free atoms' orbitals, made orthogonal by Löwdin's method, and our own script averages over energy, so counts and shares are approximate.", "A shell's centre is the mean energy of the middle 80% of its filled states, over all its element's atoms, and its marks are the means around their 10% and 90% points. Its count includes its share of the bonds, so a formally empty shell has one too.", "In our tests against measurement (in arXiv:1505.05245 and arXiv:2007.11150), r²SCAN put the d states of Zn and Cd 1.6 to 3.2 eV too high.", "Energies are from the Fermi level, and states are counted down to −12 eV, or −17 for Zn 3d and Al 3p. A shell may have gaps between its marks, so its centre is a mean and needn't be a level. Weight in a distant band can pull a mark far out, and the centre too.", "Densities of states are of both spins, and are converged to about 5%, except beside narrow peaks and in dips. Those at the Fermi level are averaged over about 0.1 eV, so beside a steep edge they take in its tail.", "The rest of the states lies in shells that aren't named, such as most elements' outer s, or in no orbital, as between the atoms. Most metals' empty p shells aren't projected on, so their neighbours' counts and shares take in part of that weight."], "values": {"filled_shells": {"Ru 4d": {"electrons_per_atom": 7.9, "centre_eV": -2.38, "lower_mark_eV": -5.0, "upper_mark_eV": -0.9}, "Zn 3d": {"electrons_per_atom": 9.9, "centre_eV": -7.66, "lower_mark_eV": -8.3, "upper_mark_eV": -7.0}, "Al 3p": {"electrons_per_atom": 2.5, "centre_eV": -4.43, "lower_mark_eV": -8.3, "upper_mark_eV": -1.5}}, "states_at_the_fermi_level_per_eV_per_atom": 0.15, "mean_states_per_eV_per_atom_in_ranges_from_the_fermi_level": {"−1.5 to 0 eV": 0.5, "−0.3 to 0 eV": 0.18, "0 to 0.3 eV": 0.14, "0 to 1.5 eV": 0.27}, "shares_at_the_fermi_level_percent": {"Ru 4d": 51, "Al 3p": 22, "Zn 3d": 2, "the rest": 26}, "states_at_the_fermi_level_per_eV_per_atom_of_its_element": {"Ru 4d": 0.31, "Zn 3d": 0.005, "Al 3p": 0.13}}, "structure": {"cell": {"a": 3.19, "b": 3.951, "c": 8.571}, "sites": [["Ru", "2a", 0, 0, 0], ["Zn", "4j", 0.5, 0, 0.247], ["Al", "2c", 0.5, 0.5, 0]], "relaxed_in": "r²SCAN", "starting_structure": "a calculated one from the Alexandria database"}, "ground_state": {"method": "r²SCAN", "program": "our DFT code", "energy_above_hull_meV_per_atom": 56, "magnetic_order": "none"}, "notes_on_the_results": {"notes": ["Within 1.5 eV of the Fermi level the density of states, per eV and atom and averaged over about 0.1 eV, is highest (1.04) at −1.10 eV. It stays above half of that from −1.33 to −0.68 eV. Within 1.5 eV of the Fermi level it is lowest (0.14) at +0.15 eV."]}, "run_times": {"this_property": ["Our DFT code, r²SCAN single point with density of states (4 atoms, 12×12×12 k-mesh, 22×22×22 k-mesh for the density of states): 15 s on 16 vCPUs (AMD EPYC)."]}}